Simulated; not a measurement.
{"molecule": "MoCl2(PMe3)2", "what": "The cross section and rate for the ionisation of dichlorobis(trimethylphosphine)molybdenum by electrons, with its polarisability, in the gas", "formula": "C6H18Cl2MoP2", "ligands": {"PMe3": "trimethylphosphine"}, "about": "Each species is calculated as one molecule in vacuum, in its lowest form found. Molecules are chosen to fill series, and some have never been made.", "series": ["The ions of MoCl2L2 (L neutral), in the gas", "The ions of MoClₙ(PMe3)2, in the gas", "The ions of MoCl2(PMe3)ₙ, in the gas"], "method": {"structure": "The lowest form found of the neutral, a quintet, from starts that the learned potential OrbMol-v2 proposed. It was relaxed in ωB97X-D3(BJ), in PySCF.", "cross_section": "The binary-encounter-Bethe (BEB) model of Kim and Rudd (Phys. Rev. A 50, 3954), a formula with no fitted constant, on the binding and kinetic energies of Hartree–Fock orbitals from PySCF 2.15.1. Those are in def2-TZVP. The level with the largest share (89%) of the orbital that ωB97X-D3(BJ)'s ion lacks is moved to ωB97M-V's vertical ionisation energy, as is any that lies above that, and the others keep Hartree–Fock's energies, which are often too deep. The rates depend strongly on those levels, so they're rougher than the peak. It's the total over all the ions that a collision gives, but leaves out excitation followed by autoionisation. Orbitals of like energies are listed together. Atoms beyond Ne have that basis uncontracted, and SBKJC core potentials, after Huo and Kim (Chem. Phys. Lett. 319, 576). Ionisation from those cores is left out.", "on_G₀W₀'s_levels": "The same sum, on ωB97X-D3(BJ)'s orbitals in that basis, with their binding energies from PySCF's G₀W₀ (density-fitted, by analytic continuation), and with no level moved. Each estimates a band of the photoelectron spectrum, without spin–orbit coupling, though beyond about 20 eV a real band often breaks up into satellites. Levels that DFT puts deeper than 40 eV only keep DFT's energies, and are marked so. A level's make-up is Löwdin's, in the free atoms' orbitals. Each spin has levels of its own, which only roughly stand for the ion's multiplets.", "dipole_and_polarisability": "ωB97M-V without its VV10 term, in PySCF, with all electrons in x2c-TZVPPall and diffuse functions. The polarisability is the electronic part alone, from the dipole in small static fields."}, "checks_against_measurements": ["On 1 measured peak cross section of a transition metal's compound, BEB on Hartree–Fock's levels is off by 0.30 Å² (2.0%), but that is too few to judge. BEB on G₀W₀'s levels is off by 9.7%.", "The rates, and the cross sections away from the peak, aren't checked.", "On 23 measured first photoelectron bands of transition metals' compounds (mostly closed shells), G₀W₀ is off by a mean of 0.25 eV (2.6%) and at most 0.7 eV, which passes the limit of 5% that was set beforehand. Their deeper levels aren't checked.", "On 16 measured polarisabilities (of hydrides, halides, three metallocenes and OsO4), ωB97M-V is off by a mean of 0.31 Å³ (3.6%), which passes the limit of 6% that was set beforehand, as do its trends. It had no case like this one, so this counts as unchecked."], "doubts": ["Some of these results are doubtful; see the notes after them."], "vertical_ionisation_energy_eV": {"ωB97M-V": 6.73, "PBE0-D3(BJ)": 6.62, "r²SCAN-D4": 6.49, "B2GP-PLYP-D3(BJ)": 6.62}, "Hartree–Fock_orbitals_[binding_eV,kinetic_eV,electrons]": [[8.7, 45.3, 1, "moved to the ionisation energy"], [8.9, 44.3, 1], [9.3, 42.3, 1], [9.5, 24.3, 2], [10.1, 50.5, 1], [10.8, 22.0, 3], [11.0, 22.5, 2], [11.0, 24.9, 2], [11.3, 23.8, 2], [11.9, 27.6, 1], [12.3, 32.4, 2], [12.5, 22.8, 1], [13.0, 25.5, 1], [13.1, 29.1, 8], [14.9, 27.6, 4], [15.5, 26.2, 8], [16.2, 24.1, 8], [16.8, 22.5, 4], [20.1, 22.2, 4], [25.9, 33.5, 8], [27.0, 15.2, 4], [28.5, 24.5, 4], [45.0, 51.3, 1], [46.0, 50.2, 2], [52.4, 49.4, 3], [77.8, 33.1, 1], [82.9, 32.3, 1], [305.7, 435.9, 12]], "BEB_cross_section_Å²": {"8 eV": 0.17, "10 eV": 0.643, "12 eV": 2.17, "15 eV": 6.21, "20 eV": 14.5, "30 eV": 26.0, "50 eV": 35.0, "70 eV": 36.5, "100 eV": 35.0, "200 eV": 27.2, "500 eV": 15.7, "1000 eV": 9.42}, "its_peak": {"eV": 70, "Å²": 36.5}, "BEB_rate_coefficient_for_Maxwellian_electrons_m³_per_s": {"kT = 2 eV": {"value": 1.3e-15, "with_the_methods'_highest_and_lowest_ionisation_energies": [1.3e-15, 1.4e-15]}, "kT = 3 eV": {"value": 9.1e-15, "with_the_methods'_highest_and_lowest_ionisation_energies": [9.1e-15, 9.4e-15]}, "kT = 5 eV": {"value": 5.4e-14, "with_the_methods'_highest_and_lowest_ionisation_energies": [5.4e-14, 5.5e-14]}, "kT = 10 eV": {"value": 2.7e-13, "with_the_methods'_highest_and_lowest_ionisation_energies": [2.7e-13, 2.7e-13]}}, "on_G₀W₀'s_levels": {"G₀W₀_levels_[binding_eV,kinetic_eV,electrons,make-up]": [[6.8, 49.6, 1, "66% Mo 4d, 32% Cl 3p"], [6.9, 47.4, 1, "64% Mo 4d, 33% Cl 3p"], [7.5, 43.0, 1, "79% Mo 4d"], [7.8, 49.1, 1, "94% Mo 4d"], [8.7, 24.5, 1, "42% P 3p, 34% Cl 3p"], [8.9, 24.7, 1, "46% P 3p, 28% Cl 3p"], [9.8, 22.0, 1, "98% Cl 3p"], [10.1, 22.7, 4, "86% Cl 3p"], [10.2, 25.1, 2, "94% Cl 3p"], [10.4, 23.2, 1, "70% Cl 3p"], [10.4, 26.8, 1, "35% P 3p, 25% Mo 4d"], [10.6, 27.5, 2, "65% Cl 3p, 30% Mo 4d"], [10.9, 28.8, 1, "32% Mo 4d, 29% P 3p"], [11.5, 23.3, 1, "71% Cl 3p"], [11.8, 24.9, 1, "63% Cl 3p"], [12.2, 29.6, 8, "60% C 2p"], [14.0, 28.2, 4, "59% C 2p, 39% H 1s"], [14.5, 26.7, 8, "59% C 2p, 36% H 1s"], [15.1, 24.3, 8, "58% C 2p, 29% H 1s"], [15.5, 22.6, 4, "55% C 2p, 29% H 1s"], [18.0, 23.2, 4, "38% C 2p, 27% P 3s"], [22.4, 15.4, 4, "90% Cl 3s"], [22.7, 34.3, 8, "52% C 2s, 35% H 1s"], [24.6, 24.1, 4, "40% C 2s, 24% P 3s"], [42.4, 50.3, 3, "99% Mo 4p", "DFT's"], [45.4, 49.9, 3, "99% Mo 4p", "DFT's"], [69.8, 33.2, 1, "98% Mo 4s", "DFT's"], [72.2, 33.0, 1, "98% Mo 4s", "DFT's"], [279.8, 435.5, 12, "99% C 1s", "DFT's"]], "BEB_cross_section_Å²": {"8 eV": 0.343, "10 eV": 1.49, "12 eV": 4.23, "15 eV": 9.68, "20 eV": 19.7, "30 eV": 32.7, "50 eV": 41.8, "70 eV": 42.8, "100 eV": 40.6, "200 eV": 31.0, "500 eV": 17.7, "1000 eV": 10.6}, "its_peak": {"eV": 65, "Å²": 42.9}, "BEB_rate_coefficient_for_Maxwellian_electrons_m³_per_s": {"kT = 2 eV": 2.4e-15, "kT = 3 eV": 1.5e-14, "kT = 5 eV": 7.7e-14, "kT = 10 eV": 3.4e-13}, "agreement": "Its first level, at 6.77 eV, is within 1% of ωB97M-V's vertical ionisation energy without its spin–orbit shift. Its peak is 17% above that on Hartree–Fock's levels, and its rate at kT = 3 eV is 60% above theirs."}, "in_ωB97M-V": {"dipole_moment_D": 0.01, "mean_polarisability_Å³": 29.8}, "atoms_in_ωB97X-D3(BJ)_Å": "Mo 0.000 0.000 0.000; Cl -0.733 0.096 -2.282; Cl 0.730 -0.097 2.284; C 0.767 -3.231 -1.502; P -0.245 -2.509 -0.177; C -1.932 -3.027 -0.613; C 0.163 -3.497 1.290; H 0.579 -4.310 -1.611; H 0.526 -2.711 -2.441; H 1.832 -3.069 -1.278; H -2.225 -2.504 -1.535; H -1.993 -4.116 -0.764; H -2.624 -2.733 0.190; H 1.207 -3.298 1.574; H -0.470 -3.170 2.127; H 0.021 -4.574 1.109; C -0.148 3.496 -1.296; P 0.249 2.508 0.174; C -0.771 3.234 1.492; C 1.934 3.025 0.621; H -0.007 4.573 -1.115; H 0.491 3.168 -2.129; H -1.189 3.298 -1.588; H -1.835 3.073 1.261; H -0.537 2.715 2.433; H -0.582 4.313 1.601; H 1.995 4.114 0.772; H 2.219 2.502 1.545; H 2.630 2.728 -0.177", "notes_on_the_results": {"doubts": ["The methods disagree on the spin of MoCl2(PMe3)2: the triplet is lower in r²SCAN-D4 and B2GP-PLYP-D3(BJ), by up to 0.11 eV. The relaxed MoCl2(PMe3)2 is taken as the quintet in every method."]}, "run_times": ["ωB97X-D3(BJ) relaxations of a neutral species, with its vibrations, and its single points in four functionals and with spin–orbit coupling, and its ions at that structure, its Hartree–Fock orbitals and its dipole in small fields, in PySCF (29 atoms): 4,480 s on 16 vCPUs (AMD EPYC).", "ωB97X-D3(BJ) single points of a neutral and its cation, with the neutral's Hartree–Fock orbitals and G0W0 levels, in PySCF (29 atoms): 1,561 s on 16 vCPUs (AMD EPYC)."]}